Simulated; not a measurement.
{"material": "anatase TiO₂ with 1 P for Ti and 1 N for O in 16 formula units, in the lowest arrangement found, stress-free", "wanted": "its permittivity, soft modes and gap, as a capacitor's dielectric", "series": ["anatase TiO₂ with 1 M for Ti and 1 N for O in 16 formula units, in the lowest arrangement found, stress-free: M changes", "anatase TiO₂ with n times 1 P for Ti and 1 N for O, in the lowest arrangement found, stress-free: the share changes"], "method": "Plane-wave PAW DFT in VASP 6.6.1 (a patched build, r10), at 0 K and without spin, in a neutral periodic cell, Ti₁₅PO₃₁N. It has a cutoff of 600 eV, mostly the GW potentials, a correction for Pulay stress, and 4 k-points, moved a quarter of a step off Γ. The learned potential PET-MAD relaxed all 9 distinct arrangements of the added and missing atoms. It then searched for distortions from 196 shaken starts, and PBEsol relaxed its lowest 4 minima and went on from the lowest. The arrangements had two searches, of which the second and longer favoured symmetric ones, and replaced the first only if PBEsol put it 3 meV per formula unit lower. Each functional relaxed the atoms and the lattice itself, and went on downhill wherever a vibration at Γ was unstable, alone or with a strain, whose stiffness was taken from the learned potential. So only distortions with this cell's period were tried. Force constants are by central differences: along all 141 directions in PBEsol, and along the soft and polar ones (24 in r²SCAN+rVV10 and 31 in the LDA) in the others, with PBEsol's between the rest. Optical permittivities and Born charges are by perturbation theory, which VASP doesn't have for meta-GGAs. So each permittivity that is labelled r²SCAN+rVV10 has that functional's structure and forces, but PBEsol's optical part and Born charges on that structure. For fields of 1 MV/cm, the atoms are relaxed at fixed strain under the field's forces on their zero-field Born charges, with the symmetry that the field leaves. Gaps are on a finer mesh through Γ. A hybrid's is for the r²SCAN+rVV10 structure, as PBEsol's gap there plus the hybrid's change from it on a coarse mesh. The dielectric-dependent hybrid is PBE0 with its share of exact exchange set to 1 over PBEsol's mean optical permittivity there.", "definitions": "Permittivities are relative and at fixed strain, for one domain with classical ions at 0 K, and have no part from moving walls, hopping defects or carriers. a, b and c are the conventional axes of the ideal anatase structure, as this cell deforms them. Where it shears them, values along a, b and c are along the three perpendicular directions that lie nearest to them. A mean is a third of the trace. A numerical range is for every force constant being 0.1 eV/Å² stiffer or softer, and a permittivity is given as over a value where a direction that carries a dipole is too flat to resolve. The permittivity between two fields is the change in electric displacement over the change in field, each applied to the relaxed cell. An axis's soft mode is the lowest transverse vibration that gives at least a tenth of the ions' permittivity along it, or else the one that gives most. Where several give about a tenth, a slight change in the forces can change which that is. A negative frequency is an imaginary one. A polar distortion is one that allows a polarisation which the ions on their ideal sites wouldn't, and may be only a dopant's off-centring. Shifts are from the nearest ideal sites, less the anions' mean shift. Their polarisation has no part from the electrons, and includes that of the atoms that move around a dopant or vacancy, which isn't ferroelectricity. Space groups hold within 0.012 Å, and coordinations are Hoppe's effective ones. A cell's framework is the bonds of the cations on Ti's sites, up to 1.3 times each one's mean length. The cell counts as its phase while it keeps most of the ideal framework's bonds, gains few others, and keeps roughly its shape, so it may be tilted, distorted, or rebuilt around a dopant.", "known_errors": ["Against measurements, where the first method is judged by marks that were set beforehand. In these checks alone, a cell with any polar distortion counts as having a 1/ε of 0, since none of the measured crystals is ferroelectric.", "1/ε of rutile, anatase, SnO₂ and GeO₂ at room temperature, in r²SCAN+rVV10, PBEsol and the LDA: 7 values are off by a mean 27%, 31% and 21%, or with signs −23%, −31% and −19% (mark 20%). That misses.", "1/ε of rutile, titanates and BaZrO₃ under 50 K, in r²SCAN+rVV10, PBEsol and the LDA: 6 values are off by a mean 32%, 49% and 31%, or with signs −27%, −49% and −2.7% (mark 20%). That misses.", "1/ε between undoped oxides or their axes, in r²SCAN+rVV10, PBEsol and the LDA: 20 changes are off by 23%, 24% and 26% of their mean size (mark 50%); the sign is right in 20, 20 and 20 of 20 (mark 80%). That passes. Scored again afterwards, with each polar cell's own permittivity: 20 changes are off by 24%, 26% and 26% of their mean size; the sign is right in 20, 19 and 20 of 20.", "1/ε with doping or alloying, in rutile, perovskites and MgO, where Al in rutile has only a sign, in r²SCAN+rVV10, PBEsol and the LDA: 7 changes are off by 132%, 122% and 136% of their mean size (mark 50%); the sign is right in 8, 5 and 7 of 10 (mark 80%). That misses. Scored again afterwards, with each polar cell's own permittivity: 7 changes are off by 62%, 72% and 63% of their mean size; the sign is right in 8, 6 and 7 of 10.", "SrTiO₃'s permittivity between ±1 MV/cm at room temperature, from a fit that is probably extrapolated, and which of two directions in rutile a field lowers more, in r²SCAN+rVV10, PBEsol and the LDA: 1 value is off by 39%, 54% and 17%, or with signs 39%, 54% and 17% (mark 30%); the sign is right in 1, 1 and 1 of 1 (mark 100%). That misses.", "Undoped oxides' soft modes at room temperature, in r²SCAN+rVV10, PBEsol and the LDA: 11 values are off by a mean 17%, 27% and 15%, or with signs −14%, −27% and −9% (mark 15%). That misses.", "Undoped oxides' lattice constants at room temperature, in r²SCAN+rVV10, PBEsol and the LDA: 12 values are off by a mean 0.2%, 0.3% and 1.2%, or with signs −0.2%, −0.3% and −1.2% (mark 0.5%). That passes.", "Undoped oxides' optical permittivity, which for the first method is PBEsol's on its structure, in r²SCAN+rVV10, PBEsol and the LDA: 7 values are off by a mean 15%, 16% and 15%, or with signs 15%, 16% and 15% (mark 10%). That misses.", "Undoped oxides' gaps, mostly optical ones, in HSE06, the dielectric-dependent hybrid, r²SCAN+rVV10, PBEsol and the LDA: 18 values are off by a mean 8%, 6%, 29%, 42% and 40%, or with signs −2.6%, 3.0%, −29%, −42% and −40% (mark 10%); 11 changes are off by 38%, 20%, 38%, 48% and 43% of their mean size (mark 50%); the sign is right in 10, 11, 10, 9 and 10 of 11 (mark 80%). That passes.", "A ferroelectric cell's permittivity is that of one frozen domain. So a dopant or strain that makes it more polar can lower it here, and yet raise it at room temperature, by bringing the Curie point nearer. No such permittivity has a check against measurements.", "A finer k-mesh moved a soft mode's force constant by up to 0.1 eV/Å² in rutile, anatase and SrTiO₃, which is about 3% of a permittivity of 100, and 30% of one of 1,000. Equivalent axes can differ by as much. Four cases were repeated whole on finer meshes, which moved their gaps by under 1%.", "In the first 63 repeats in Quantum ESPRESSO, with other potentials, PBEsol's 1/ε differed by a median 3%. Soft crystals differed more: KTaO₃'s permittivity was about 330 here and 2,500 there, and BaO's 109 and 75.", "A doped cell is one arrangement, and not an average over them. So the arrangement, and the cell's shape, can decide the sign of a change, and of a trend with the share.", "The learned potential slightly favours polar forms. Of the first 135 cells that were searched again from another seed, two ended lower, by 1 and 4 meV per formula unit. "], "doubts": ["Some of these results are doubtful; see the notes after them."], "static_permittivity_along_a_b_c": {"r²SCAN+rVV10": [51.6, 48.6, 24.6], "PBEsol": [55.8, 54.0, 26.0], "LDA": [44.8, 44.9, 24.3]}, "mean_static_permittivity": {"r²SCAN+rVV10": 41.6, "PBEsol": 45.3, "LDA": 38.0}, "optical_permittivity_along_a_b_c": {"PBEsol on the r²SCAN+rVV10 structure": [6.32, 6.71, 6.06], "PBEsol": [6.32, 6.7, 6.06], "LDA": [6.39, 6.75, 6.09]}, "along a (the most polarisable axis in PBEsol)": {"static_permittivity's_numerical_range": {"r²SCAN+rVV10": [50.7, 52.5], "PBEsol": [54.7, 56.9], "LDA": [44.1, 45.4]}, "permittivity_between_fields_of_±1_MV_per_cm": {"r²SCAN+rVV10": 51.0, "PBEsol": 54.9, "LDA": 44.6}, "polarisation_gained_in_each_field_uC_per_cm2": {"r²SCAN+rVV10": [4.49, 4.37], "PBEsol": [4.85, 4.69], "LDA": [3.88, 3.84]}, "energy_stored_in_each_field_J_per_cm3": {"r²SCAN+rVV10": [2.24, 2.17], "PBEsol": [2.42, 2.31], "LDA": [1.94, 1.91]}}, "soft_mode_along_a_b_c_per_cm": {"r²SCAN+rVV10": [233, 268, 327], "PBEsol": [225, 257, 317], "LDA": [237, 263, 334]}, "its_share_of_the_ions'_permittivity": {"r²SCAN+rVV10": [0.12, 0.1, 0.15], "PBEsol": [0.11, 0.14, 0.21], "LDA": [0.14, 0.12, 0.1]}, "the_cell's_lowest_and_highest_optical_vibration_per_cm": {"PBEsol": [61, 1022]}, "gap_eV": {"r²SCAN+rVV10": 2.35, "PBEsol": 1.97, "LDA": 1.92, "HSE06": 3.41, "dielectric-dependent hybrid": 3.34}, "dielectric-dependent_hybrid's_share_of_exact_exchange": 0.157, "space_group": {"r²SCAN+rVV10": "P1, with a polar distortion", "PBEsol": "P1, with a polar distortion", "LDA": "P1, with a polar distortion"}, "a_b_c_A": {"r²SCAN+rVV10": [3.799, 3.738, 9.613], "PBEsol": [3.793, 3.737, 9.634], "LDA": [3.757, 3.708, 9.552]}, "angles_deg": {"r²SCAN+rVV10": [90.2, 90.1, 90.0], "PBEsol": [90.2, 90.1, 90.0], "LDA": [90.2, 90.2, 90.0]}, "volume_per_formula_unit_A3": {"r²SCAN+rVV10": 34.12, "PBEsol": 34.14, "LDA": 33.27}, "mean_polar_shift_of_Ti_along_a_b_c_A": {"r²SCAN+rVV10": [0.005, 0.033, -0.019], "PBEsol": [0.005, 0.032, -0.018], "LDA": [0.005, 0.031, -0.02]}, "polarisation_of_the_ions'_shifts_by_formal_charges_uC_per_cm2": {"r²SCAN+rVV10": 10.4, "PBEsol": 10.2, "LDA": 10.3}, "what_explains_them_in_r²SCAN+rVV10": {"by_element": {"Ti": {"mean_bond_A": 1.939, "shortest_bond_A": 1.769, "coordination": 5.7, "largest_shift_A": 0.43, "mean_PBEsol_born_charge_along_a_b_c_e": [6.07, 6.43, 5.56]}, "P": {"mean_bond_A": 1.57, "shortest_bond_A": 1.533, "coordination": 4.0, "largest_shift_A": 0.48, "mean_PBEsol_born_charge_along_a_b_c_e": [4.9, 4.58, 4.57]}, "O": {"largest_shift_A": 0.62, "mean_PBEsol_born_charge_along_a_b_c_e": [-3.05, -3.13, -2.73]}, "N": {"largest_shift_A": 0.4, "mean_PBEsol_born_charge_along_a_b_c_e": [-1.31, -4.0, -3.2]}}, "framework's_bonds": {"ideal": 96, "lost": 3, "new": 0}, "valence_edge": {"over_the_mean_potential_at_the_oxygen_cores_eV": 122.66, "elements'_shares": {"O": 0.6, "N": 0.33, "Ti": 0.08}}, "conduction_edge": {"over_the_mean_potential_at_the_oxygen_cores_eV": 125.01, "elements'_shares": {"Ti": 0.97}}}, "changes": {"from": "anatase TiO₂, stress-free", "1000 over the mean static permittivity": {"r²SCAN+rVV10": 3.0, "PBEsol": 2.8, "LDA": 3.9, "methods_agree_on_the_sign": "yes"}, "the permittivity between fields of ±1 MV/cm along the most polarisable axis": {"r²SCAN+rVV10": -6.3, "PBEsol": -7.7, "LDA": -8.5, "methods_agree_on_the_sign": "yes"}, "the gap, in eV": {"r²SCAN+rVV10": -0.2, "PBEsol": -0.17, "LDA": -0.19, "HSE06": -0.28, "dielectric-dependent hybrid": -0.16, "methods_agree_on_the_sign": "yes"}}, "a_further_search": "A search three times as long as the first, from another seed, ended no more than 0.5 meV per formula unit lower in PBEsol.", "r²SCAN+rVV10_structure": {"cell_A": [[7.598, -0.002, -0.008], [-0.002, 7.475, -0.013], [-0.011, -0.017, 9.613]], "fractional_positions": {"Ti": "0.9997 0.0008 0.9989; 0.2496 0.2482 0.5003; 0.9999 0.2486 0.2541; 0.2486 0.9982 0.7526; 0.0096 0.4996 0.0032; 0.2507 0.7500 0.4978; 0.9995 0.7520 0.2521; 0.2395 0.5001 0.7532; 0.4998 0.0564 0.9954; 0.7473 0.2424 0.4955; 0.4970 0.2599 0.2560; 0.7473 0.9981 0.7528; 0.7466 0.7551 0.4927; 0.4964 0.7378 0.2498; 0.7589 0.5005 0.7342", "P": "0.5499 0.4913 0.9734", "O": "0.0012 0.9999 0.2085; 0.2452 0.2520 0.7085; 0.9998 0.2630 0.4577; 0.2507 0.0071 0.9573; 0.2318 0.9985 0.5460; 0.9934 0.2485 0.0443; 0.2485 0.2390 0.2956; 0.9978 0.9927 0.7954; 0.0019 0.4995 0.2069; 0.2590 0.7489 0.7081; 0.9998 0.7374 0.4560; 0.2320 0.4956 0.9490; 0.2649 0.5002 0.5419; 0.9952 0.7511 0.0434; 0.2492 0.7562 0.2919; 0.9938 0.5090 0.7811; 0.4971 0.9942 0.1790; 0.7490 0.2499 0.7054; 0.4994 0.2240 0.4642; 0.7455 0.0042 0.9558; 0.7706 0.9983 0.5429; 0.7497 0.2377 0.2947; 0.4980 0.0123 0.7890; 0.4994 0.4972 0.2737; 0.7345 0.7509 0.7043; 0.4992 0.7746 0.4556; 0.7536 0.4965 0.9499; 0.7378 0.5000 0.5370; 0.5048 0.6677 0.0469; 0.7488 0.7575 0.2909; 0.5030 0.4963 0.8129", "N": "0.5052 0.3014 0.0444"}}, "notes_on_the_results": {"doubts": ["In r²SCAN+rVV10, PBEsol and the LDA the cell is polar, so its permittivity may be a frozen ferroelectric's, and far from that at room temperature."]}, "run_times": ["a search with the learned potential PET-MAD, 2 runs (48 atoms): 334 to 342 s each on 16 vCPUs (AMD EPYC, Intel Xeon).", "a search with the learned potential PET-MAD (48 atoms): 553 s on 32 vCPUs (AMD EPYC).", "PBEsol relaxation in VASP, 11 runs (48 atoms): 297 to 1,155 s each on 32 vCPUs (AMD EPYC, Intel Xeon).", "PBEsol forces on displaced atoms in VASP, 11 runs (48 atoms): 1,254 to 3,614 s each on 32 vCPUs (AMD EPYC, Intel Xeon).", "r²SCAN+rVV10 relaxation in VASP, 2 runs (48 atoms): 1,247 to 1,559 s each on 32 vCPUs (AMD EPYC).", "PBEsol permittivity and Born charges by perturbation theory in VASP, 2 runs (48 atoms): 1,701 to 2,117 s each on 32 vCPUs (AMD EPYC, Intel Xeon).", "r²SCAN+rVV10 forces on displaced atoms in VASP, 7 runs (48 atoms): 1,004 to 2,537 s each on 32 vCPUs (AMD EPYC, Intel Xeon).", "r²SCAN+rVV10 relaxation under constant forces in VASP, 2 runs (48 atoms): 1,211 to 1,384 s each on 32 vCPUs (AMD EPYC, Intel Xeon).", "r²SCAN+rVV10 levels on a fine mesh in VASP (48 atoms): 1,282 s on 32 vCPUs (Intel Xeon).", "PBEsol relaxation under constant forces in VASP, 2 runs (48 atoms): 253 to 374 s each on 32 vCPUs (AMD EPYC).", "PBEsol levels on a fine mesh in VASP, 2 runs (48 atoms): 733 to 829 s each on 32 vCPUs (AMD EPYC, Intel Xeon).", "LDA relaxation in VASP (48 atoms): 384 s on 32 vCPUs (Intel Xeon).", "LDA forces on displaced atoms in VASP, 7 runs (48 atoms): 238 to 1,700 s each on 32 vCPUs (AMD EPYC).", "LDA permittivity and Born charges by perturbation theory in VASP (48 atoms): 1,418 s on 32 vCPUs (AMD EPYC).", "LDA relaxation under constant forces in VASP, 2 runs (48 atoms): 256 to 266 s each on 32 vCPUs (AMD EPYC).", "LDA levels on a fine mesh in VASP (48 atoms): 899 s on 32 vCPUs (AMD EPYC).", "HSE06 single point in VASP (48 atoms): 1,806 s on 32 vCPUs (AMD EPYC).", "dielectric-dependent hybrid single point in VASP (48 atoms): 1,301 s on 32 vCPUs (AMD EPYC)."]}